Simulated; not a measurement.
{"formula": "C14H17NO2S3", "space_group": "P-1", "property": "orbital make-up of the electronic states", "method": {"name": "r²SCAN+rVV10, with Löwdin's projections of the states", "program": "our DFT code", "known_error": "In our tests on 61 crystals, our DFT code and VASP agreed within 0.05 eV on a centre and 1 point on a share nine times in ten, but another choice of orbitals often changes a share by 10 to 60% of itself, and typically moves a centre by 0.1 eV, or by 0.3 for an early metal's d and 0.7 for a metal's p."}, "notes": ["Our DFT code projects the states on free atoms' orbitals, made orthogonal by Löwdin's method, and our own script averages over energy, so counts and shares are approximate.", "A shell's centre is the mean energy of the middle 80% of its filled states, over all its element's atoms, and its marks are the means around their 10% and 90% points. Its count includes its share of the bonds, so a formally empty shell has one too.", "Energies are from the valence-band top, and states are counted down to −12 eV. A shell may have gaps between its marks, so its centre is a mean and needn't be a level. Weight in a distant band can pull a mark far out, and the centre too.", "The shares of the highest filled and the lowest empty state are means over any states that are degenerate with them. Those within 0.3 eV can differ, since a flatter band nearby can outweigh that state.", "The rest of the states lies in shells that aren't named, such as most elements' outer s, or in no orbital, as between the atoms.", "The remaining notes are on the crystal's structure and ground state.", "In a crystal of molecules, the gap in r²SCAN+rVV10 was typically 35 to 45% narrower than by G₀W₀ in our tests."], "caution": "Some of these results are doubtful; see the notes after them.", "values": {"filled_shells": {"C 2p": {"electrons_per_atom": 2.9, "centre_eV": -4.9, "lower_mark_eV": -9.3, "upper_mark_eV": -1.8}, "H 1s": {"electrons_per_atom": 0.7, "centre_eV": -5.26, "lower_mark_eV": -9.9, "upper_mark_eV": -2.4}, "O 2p": {"electrons_per_atom": 4.8, "centre_eV": -4.08, "lower_mark_eV": -7.4, "upper_mark_eV": -2.5}, "N 2p": {"electrons_per_atom": 3.6, "centre_eV": -5.82, "lower_mark_eV": -11.0, "upper_mark_eV": -1.2}, "S 3p": {"electrons_per_atom": 3.2, "centre_eV": -2.94, "lower_mark_eV": -8.2, "upper_mark_eV": -0.1}}, "shares_within_0.3_eV_of_the_valence_band_top_percent": {"S 3p": 86, "C 2p": 7, "O 2p": 2, "N 2p": 2, "H 1s": 1, "the rest": 2}, "shares_within_0.3_eV_of_the_conduction_band_bottom_percent": {"C 2p": 50, "S 3p": 32, "N 2p": 5, "H 1s": 2, "O 2p": 1, "the rest": 9}, "shares_of_the_highest_filled_state_percent": {"S 3p": 85, "C 2p": 7, "O 2p": 2, "N 2p": 2, "H 1s": 1, "the rest": 2}, "shares_of_the_lowest_empty_state_percent": {"C 2p": 50, "S 3p": 32, "N 2p": 4, "H 1s": 3, "O 2p": 2, "the rest": 10}}, "structure": {"cell": {"a": 8.443, "b": 9.553, "c": 9.601, "alpha": 103.86, "beta": 90.07, "gamma": 107.44}, "sites": [["C", "2i", 0.0114, 0.2604, 0.3809], ["C", "2i", 0.029, 0.1258, 0.2955], ["C", "2i", 0.0767, 0.9483, 0.8296], ["C", "2i", 0.1104, 0.6815, 0.6554], ["C", "2i", 0.1601, 0.0639, 0.3366], ["C", "2i", 0.198, 0.8911, 0.8689], ["C", "2i", 0.2113, 0.458, 0.9205], ["C", "2i", 0.2153, 0.7588, 0.7797], ["C", "2i", 0.3243, 0.6026, 0.3407], ["C", "2i", 0.3415, 0.5575, 0.1805], ["C", "2i", 0.3396, 0.6823, 0.1083], ["C", "2i", 0.4735, 0.7412, 0.4065], ["C", "2i", 0.4869, 0.8685, 0.3326], ["C", "2i", 0.4899, 0.8196, 0.1686], ["H", "2i", 0.0659, 0.0539, 0.8956], ["H", "2i", 0.0928, 0.3185, 0.4785], ["H", "2i", 0.127, 0.579, 0.5887], ["H", "2i", 0.1308, 0.9438, 0.2831], ["H", "2i", 0.1728, 0.0786, 0.453], ["H", "2i", 0.2242, 0.7121, 0.1303], ["H", "2i", 0.2069, 0.6285, 0.359], ["H", "2i", 0.2809, 0.1238, 0.3046], ["H", "2i", 0.2814, 0.9516, 0.9646], ["H", "2i", 0.3225, 0.5096, 0.3888], ["H", "2i", 0.4135, 0.2932, 0.6046], ["H", "2i", 0.3816, 0.9124, 0.3579], ["H", "2i", 0.3958, 0.2085, 0.8599], ["H", "2i", 0.4004, 0.0365, 0.6253], ["H", "2i", 0.4592, 0.5326, 0.163], ["H", "2i", 0.4624, 0.7802, 0.5216], ["H", "2i", 0.4887, 0.9137, 0.1242], ["O", "2i", 0.406, 0.5892, 0.6952], ["O", "2i", 0.4811, 0.1727, 0.1157], ["N", "2i", 0.3236, 0.6034, 0.9503], ["S", "2i", 0.1114, 0.3494, 0.7661], ["S", "2i", 0.1793, 0.3933, 0.0754], ["S", "2i", 0.3814, 0.6968, 0.8184]], "relaxed_in": "r²SCAN+rVV10", "starting_structure": "a measured one from the Crystallography Open Database"}, "ground_state": {"method": "r²SCAN+rVV10", "program": "our DFT code", "energy_above_hull_meV_per_atom": 175, "magnetic_order": "none"}, "notes_on_the_results": {"notes": ["What a shell has below the lowest energy that is counted, as in the 2s bands of N, O and F, is left out, so its count can be short. That limit may run through a band here, so the marks and centres of N 2p may depend on it.", "The remaining notes are on the crystal's structure and ground state.", "Its volume ends 6% smaller than in the measured structure from which it began. The calculation leaves out thermal and zero-point expansion."]}, "run_times": {"this_property": ["Our DFT code, r²SCAN+rVV10 single point with density of states (74 atoms, 3×3×3 k-mesh, 294-point k-mesh for the density of states): 4.8 min on 16 vCPUs (Intel Xeon)."]}}